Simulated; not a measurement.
{"material": "amorphous Ti₄₆Nb₃₂Ta₂₂ oxide", "nominal_atomic_percent": {"Nb": 9.79, "O": 69.42, "Ta": 6.73, "Ti": 14.07}, "how_its_cells_were_made": "The learned potential PET-MAD-S 1.6 cooled 6 melts of about 99 atoms (starting temperature 3300 to 3900 K) at 72 to 85 K/ps, with its pressure corrected to DFT's, to 45% of their starting temperature, and then to 300 K in a few ps. VASP, in r²SCAN+rVV10 without spin, then relaxed each glass's atoms and volume at 0 K. Springs kept the hot anions from pairing. So fast a quench leaves more disorder than a real glass has, and the composition may really crystallise or unmix.", "cell": "Number 4 of 6. One cell's values scatter about the glass's.", "atoms_in_the_cell": {"Nb": 10, "O": 68, "Ta": 6, "Ti": 14}, "structure": {"method": "A learned potential's quench, last relaxed in r²SCAN+rVV10 by our DFT code.", "cubic_cell_side_angstrom": 10.734, "positions_angstrom": {"Nb": [[5.25, 0.18, 6.36], [5.15, 7.47, 4.9], [2.4, 3.95, 2.05], [3.83, 6.9, 1.57], [8.56, 4.09, 4.98], [10.06, 4.94, 1.46], [4.67, 8.83, 9.93], [8.58, 1.35, 6.8], [0.24, 1.48, 0.56], [10.22, 9.28, 9.45]], "O": [[4.89, 1.46, 7.72], [6.95, 0.64, 5.92], [5.7, 0.5, 2.05], [6.45, 7.87, 9.56], [6.56, 6.84, 3.84], [9.63, 3.16, 0.97], [8.56, 9.54, 10.48], [9.9, 6.7, 2.59], [6.68, 7.48, 6.47], [4.18, 7.69, 3.3], [5.42, 5.88, 1.66], [2.67, 2.94, 4.04], [10.38, 2.0, 6.97], [3.07, 5.38, 2.9], [0.17, 7.63, 9.62], [4.21, 2.81, 1.97], [10.3, 1.3, 2.31], [3.97, 6.26, 5.74], [7.28, 2.69, 4.06], [4.28, 8.85, 1.0], [7.74, 8.69, 2.19], [8.71, 8.73, 8.06], [8.36, 5.91, 5.25], [9.48, 5.72, 10.59], [10.72, 9.48, 3.09], [0.36, 10.4, 0.05], [8.76, 8.36, 4.84], [1.94, 2.92, 6.32], [4.04, 4.02, 7.31], [2.49, 3.53, 9.18], [0.66, 3.91, 3.04], [5.7, 9.74, 7.96], [3.98, 7.01, 10.13], [6.91, 5.01, 10.48], [2.39, 6.07, 8.07], [6.18, 10.12, 10.48], [1.08, 4.82, 0.85], [5.07, 4.14, 4.46], [5.08, 9.27, 5.33], [8.43, 6.03, 8.06], [3.0, 0.22, 2.88], [4.75, 1.44, 4.7], [4.92, 3.47, 9.83], [8.17, 0.38, 3.13], [1.93, 2.07, 1.02], [8.75, 4.36, 2.94], [3.12, 0.14, 6.12], [8.22, 1.19, 0.81], [0.18, 4.49, 8.37], [3.51, 4.92, 0.46], [10.29, 4.27, 5.58], [6.65, 3.12, 1.79], [9.41, 10.7, 5.75], [2.24, 1.21, 8.4], [5.33, 5.73, 8.35], [3.15, 9.45, 9.03], [10.59, 6.92, 7.02], [4.01, 0.86, 10.46], [1.24, 7.49, 4.56], [0.4, 10.04, 8.0], [7.95, 3.15, 6.56], [2.34, 8.5, 6.72], [9.58, 2.3, 4.36], [8.12, 0.62, 8.43], [1.82, 5.15, 5.39], [1.91, 7.44, 1.66], [10.63, 2.11, 9.57], [0.95, 1.05, 4.57]], "Ta": [[3.66, 5.17, 9.11], [1.59, 6.83, 6.36], [7.34, 10.38, 1.34], [3.47, 4.26, 5.6], [0.98, 2.73, 8.1], [9.93, 0.22, 3.96]], "Ti": [[4.02, 0.96, 1.52], [5.6, 4.24, 0.74], [6.87, 6.14, 9.1], [2.2, 10.1, 7.62], [8.4, 7.42, 6.48], [10.14, 6.0, 8.83], [5.59, 2.71, 3.54], [0.68, 3.07, 4.76], [7.31, 9.68, 8.91], [3.88, 2.08, 9.09], [2.82, 1.02, 4.47], [8.45, 2.38, 2.38], [8.23, 7.44, 3.43], [0.69, 7.8, 2.92]]}}, "density": {"method": "The volume that VASP's r²SCAN+rVV10 gave after the learned potential's quench.", "known_error": "It was 4% from the measured density (root mean square) in 45 oxide glasses and dense films.", "g_per_cm3": 5.07}, "thermal_conductivity": {"method": "Calculated by the harmonic theory of Allen and Feldman, in r²SCAN+rVV10 without spin, by our plane-wave PAW DFT code. That relaxed the cell's atoms again at its volume, to 0.003 eV/Å, and found its force constants by perturbation theory, at 500 eV and Γ. They were interpolated to 4×4×4 wavevectors, with the long-ranged forces of the Born charges. A mode's diffusivity sums its couplings to the others by the heat flux, and we gave that sum's delta function a Gaussian's standard deviation of 1.2 meV, which is four spacings of the lower half of the modes. The modes have Bose–Einstein statistics, and the structure is frozen at every temperature. Anharmonicity, the long free paths of sound waves, any electrons' heat and a film's interfaces are left out.", "known_error": "It usually reads low, and it failed its check on films. For about 55 bulk oxide glasses at room temperature, it gave a median 0.8 of the measured value, and 0.65 to 1.1 for eight in ten. About a quarter of those were measured as diffusivities, which we multiplied by our own heat capacities. For 19 oxide and nitride films the median was 0.8 too, but that range was 0.5 to 1.6, and it predicted the changes between one laboratory's films no better than assuming none. In–Zn and In–Ga–Zn oxides read 0.45 to 0.75, and no oxide of Hf or Zr could be checked. Other temperatures are nearly unchecked, and the cold values can be much lower still, as Si₃N₄'s was at 100 K.", "cautions": ["Some of these results are doubtful; see the notes after them."], "at_300_k_w_per_m_k": 0.913, "along_x_y_and_z_at_300_k_w_per_m_k": [0.907, 0.915, 0.918], "by_temperature_w_per_m_k": {"100 K": 0.447, "150 K": 0.625, "200 K": 0.752, "250 K": 0.845, "300 K": 0.913, "400 K": 1.0, "500 K": 1.05, "600 K": 1.09}, "notes_on_the_results": {"cautions": ["In this cell, some interpolated modes away from Γ are imaginary, and are left out."]}}, "dielectric_response": {"method": "Perturbation theory in r²SCAN+rVV10 by our DFT code, on a shifted 2×2×2 mesh, with the ions' part from the harmonic modes at Γ. One soft mode can dominate that part in a cell.", "known_error": "These weren't themselves checked against measurements. In 356 oxide cells both constants were a median 2% above those of a method in VASP, whose static constant erred by about 25% against measured oxides. That one was 1.6 to 1.8 times too high for five of nine films with much La or Zr, and only 0.4 to 0.6 of the four highest measured constants, those of Nb₂O₅, SrTa₂O₆, LaLuO₃ and a bismuth borate.", "electronic_dielectric_constant": 5.11, "static_dielectric_constant": 26.4, "mean_born_charges_e": {"Nb": 6.42, "O": -2.62, "Ta": 6.82, "Ti": 5.2}}, "run_times": ["r²SCAN+rVV10 relaxation, perturbation theory with a field and Allen–Feldman sums in our DFT code (98 atoms): 598 s on 16 vCPUs (AMD EPYC)."]}